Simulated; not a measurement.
{"formula": "KMnO4", "space_group": "Pnma", "property": "surface energy and band edges", "of": {"face": "(2 1 0)", "termination": "O, with O at 0.45 Å and KMnO2 at 1.13 Å beneath it as cut"}, "method": {"name": "r²SCAN on a slab, with HSE06 for the band edges that are marked so", "program": "dft", "known_error": "In our tests on ten faces, ionisation energies were on average 0.4 eV off in HSE06 and 0.8 in r²SCAN, and up to 1.1 and 1.7 too low (MgO), and seven faces' affinities 0.3 and 0.4 eV off on average, and up to 0.9 and 1.2; the surface energy is untested."}, "notes": ["The band edges are the crystal's own, and leave out the face's states in the gap.", "The cut breaks 18.8 K–O (2.76 to 3.42 Å) bonds per nm², for the two new faces together.", "The slab is bare and stoichiometric. A learned potential (PET-OMat) chose its cut and starting positions, from which r²SCAN relaxed it, with its middle held. A reconstruction may have been missed.", "The remaining notes are on the crystal's structure and ground state.", "The gap in r²SCAN is typically 20 to 30% too narrow, by our tests."], "structure": {"cell": {"a": 9.041, "b": 5.645, "c": 7.362}, "sites": [["K", "4c", 0.1817, 0.25, 0.1571], ["Mn", "4c", 0.0625, 0.25, 0.6925], ["O", "4c", 0.1869, 0.25, 0.5394], ["O", "4c", 0.4025, 0.25, 0.8973], ["O", "8d", 0.081, 0.0192, 0.8164]], "relaxed_in": "r²SCAN", "starting_structure": "a measured one from the Crystallography Open Database", "slab": {"atoms": 120, "thickness_A": 17.6, "surface_cell": {"a": 7.36, "b": 14.46, "gamma": 90.0}}}, "values": {"surface_energy_J_per_m2": 0.15, "ionisation_energy_eV": 8.2, "electron_affinity_eV": 5.94, "ionisation_energy_hse06_eV": 8.94, "electron_affinity_hse06_eV": 5.62, "gap_at_face_eV": 1.99, "filled_surface_states_above_valence_top_eV": 0.27, "tensile_surface_stress_averaged_over_directions_N_per_m": 0.4, "outer_atoms_move_out_from_slab_middle_A": {"O": 0.25}}, "ground_state": {"method": "r²SCAN", "program": "dft", "energy_above_hull_meV_per_atom": 25, "magnetic_order": "none"}, "run_times": {"this_property": ["The learned potential PET-OMat, first guess at the structure, which DFT may not use (24 atoms): 16 s on 4 vCPUs (AMD EPYC).", "The learned potential PET-OMat, screening and relaxations of candidate slabs, 3 runs (at most 128 atoms): from 3.4 min (1 face) to 14 min (12 faces) on 16 vCPUs, summing to 21 min.", "r²SCAN relaxation in a fixed cell, 8 runs (cell with vacuum): from 13 s (48 atoms, 9 k-points, 6 steps) to 2.2 min (120 atoms, 6 k-points, 6 steps) on 16 vCPUs, summing to 5.0 min.", "r²SCAN single point, 10 runs (cell with vacuum): from 6 s (48 atoms, 6 k-points) to 33 s (120 atoms, 6 k-points) on 16 vCPUs, summing to 3.1 min.", "r²SCAN single point, 5 runs: from 17 s (24 atoms, 48 k-points) to 58 s (48 atoms, 6 k-points, cell with vacuum) on 4 vCPUs (Intel Xeon), summing to 2.4 min.", "r²SCAN single point with band energies, 4 runs (cell with vacuum): from 33 s (72 atoms, 12 k-points, bands at 18 k-points) to 76 s (120 atoms, 6 k-points, bands at 14 k-points) on 16 vCPUs, summing to 3.4 min.", "r²SCAN single point with band energies, 2 runs (24 atoms, bands at 1 k-point): 12 s (24 k-points) and 14 s (36 k-points) on 4 vCPUs (Intel Xeon).", "HSE06 single point with band energies (24 atoms, 36 k-points, bands at 4 k-points): 22 s on 16 vCPUs (AMD EPYC).", "HSE06 single point, 4 runs (cell with vacuum): from 37 s (48 atoms, 6 k-points) to 79 s (72 atoms, 2 k-points) on 16 vCPUs, summing to 3.8 min.", "Together these used 10 vCPU-hours.", "These runs were for 4 cuts of its faces together."]}}